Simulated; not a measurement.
{"material": "amorphous SiO₂/largely crystalline HfO₂ with an oxide layer of 75% Ag and 25% B", "family": "dipole layers between amorphous silica and largely crystalline hafnia", "design": {"dopant": "B", "codopant": "Ag", "share": 75}, "added_cations_1e14_per_cm2": {"Ag": 5.44, "B": 1.81}, "method": "Learned potentials made this structure. NEP89 quenched the two films, and PET-MAD relaxed them, and then, with every mass set to 25 u, melted the middle of the stack at 5000 K, held it at 3200 K for 4.5 ps, cooled it to 1400 K in 9 ps and then to 100 K, and relaxed it. r²SCAN at 500 eV (PAW, Γ point, dipole correction) then relaxed it for up to 12 steps, towards 0.12 eV/Å. Atoms tagged 0 stayed where the potentials put them, and those tagged 2 moved as one body. The undoped stacks' and crystalline oxides' values were calculated beforehand in the DFT code, with the same PAW files. A threshold shift is the vacuum step of a blank, which is the same stack with a layer of HfO₂, less this stack's.", "check_against_measurements": "This method missed its check: for six elements, differences between mean shifts were 0.32 V off, where 0.25 was allowed and predicting no change gives 0.44. That supports a large change's direction, and not its size. The other quantities are unchecked. No measured shift was compared for Ag. No measured shift was compared for B.", "limits": "There is no silicon channel, gate metal or fixed charge, and the layer was put at the interface by hand. The potentials have no explicit long-range electrostatics. PET-MAD's energies favour large dipoles more than r²SCAN's do, so it probably exaggerates differences between layers. The slab's free faces can set its gap. The melt's height is fixed by an assumed volume for each oxide, which the added thickness mostly repeats.", "note": "This is one small glass. Its step scatters from glass to glass by 0.6 to 1.2 V, depending on the layer, so only the mean of many is a prediction. A state's shares are as the DFT code divides it among the atoms, and another division would give other shares.", "zero_of_the_shifts": "The blank only adds HfO₂ to HfO₂, which should shift nothing, yet its vacuum step lies 0.26 ± 0.05 V from that of the stack with no layer, for an unknown cause. So the zero of these shifts is unsure by about that much, and those from the blank were mostly more negative than the measured ones.", "threshold_shift_of_all_cells_V": {"mean": -0.777, "standard_error": 0.094, "cells": 124, "mean_from_the_stack_with_no_layer": -0.51}, "r2SCAN": {"vacuum_step_hafnia_less_silica_eV": -0.273, "slab_gap_eV": 2.301, "highest_filled_state_shares": {"Si": 0.0, "O": 0.62, "Hf": 0.03, "Ag": 0.35, "B": 0.0}, "lowest_empty_state_shares": {"Si": 0.03, "O": 0.37, "Hf": 0.04, "Ag": 0.56, "B": 0.01}, "threshold_shift_V": -1.327, "largest_force_left_eV_per_angstrom": 0.084, "dopants": {"Ag": {"effective_coordination_number": 2.15, "oxygen_bond_angstrom": 2.164, "share_of_its_oxygens_on_Si": 0.44, "share_of_its_oxygens_on_Hf": 0.78}, "B": {"effective_coordination_number": 2.99, "oxygen_bond_angstrom": 1.382, "share_of_its_oxygens_on_Si": 0.5, "share_of_its_oxygens_on_Hf": 0.5}}, "Si_O_Si_bridges": 44, "oxygens_on_one_Si": 8, "O_O_bonds": 0}, "structure_from_the_learned_potentials": {"cell_angstrom": [10.5, 10.5, 29.0], "elements": "Si Si Si Si O Si O O O O O O O O Si O Si O O O O Si Si O Si O Si Si O Si O Si O O Si O O Si Si O Si O O O Si O Si O O O O O O O O Si O O O Si O O O O O O Si O O O Si O O O O Hf Hf Hf O O Hf O Hf O Hf O O Hf O O Hf Hf O O Hf Hf O O Hf Hf O O O O Hf O O Hf O Hf O O Hf O O O O O O O Hf O O O O Hf Hf O O O O O Hf Hf O O O O O O O O Hf Hf Ag Ag Ag O Ag B O O Ag O B O Ag O", "tags": "10110101010010101001100110010000001010010001110011011111001011010101111012222222211112211112212111111122111221212121221211121121221112221212222211111111111111", "positions_angstrom": [[5.516, 1.13, 11.297], [0.029, 0.477, 6.438], [3.243, 1.509, 13.516], [2.054, 2.143, 10.181], [0.359, 4.674, 5.799], [9.678, 2.811, 11.188], [9.82, 3.483, 7.821], [9.368, 1.368, 11.873], [0.684, 6.24, 8.009], [6.928, 0.585, 11.889], [0.181, 1.954, 5.787], [3.672, 9.9, 8.09], [9.895, 7.659, 10.235], [10.15, 7.222, 5.81], [4.649, 3.688, 9.76], [7.643, 7.976, 5.888], [10.257, 6.29, 9.36], [6.54, 6.491, 7.686], [8.519, 3.264, 5.518], [5.596, 2.596, 10.553], [0.985, 8.904, 12.014], [5.299, 6.483, 8.698], [2.772, 0.63, 7.489], [4.032, 4.746, 13.42], [8.415, 0.088, 11.528], [7.267, 3.893, 7.74], [9.726, 9.904, 8.959], [4.676, 5.61, 14.685], [4.418, 3.445, 8.189], [9.18, 8.419, 6.314], [9.658, 9.838, 5.639], [4.358, 3.107, 6.619], [4.987, 6.878, 5.607], [2.139, 1.494, 8.717], [0.339, 5.294, 12.102], [1.559, 10.446, 6.647], [5.078, 0.032, 10.191], [0.732, 6.16, 6.379], [6.57, 6.749, 6.098], [5.192, 7.979, 9.354], [3.713, 6.039, 6.27], [9.44, 8.628, 7.934], [3.912, 6.239, 7.874], [3.159, 3.33, 10.388], [4.279, 9.316, 9.487], [1.774, 5.13, 12.819], [8.556, 4.02, 8.695], [9.779, 0.637, 7.883], [4.534, 1.169, 12.593], [10.137, 6.699, 12.645], [2.232, 6.563, 5.877], [0.588, 2.717, 10.422], [5.264, 5.229, 9.812], [8.912, 9.185, 12.245], [8.527, 3.189, 10.093], [10.067, 8.102, 11.809], [7.074, 5.351, 5.447], [8.817, 5.601, 9.018], [9.831, 4.018, 12.287], [9.993, 3.36, 6.21], [0.586, 5.472, 10.5], [2.207, 0.824, 11.164], [3.708, 4.437, 5.922], [0.67, 9.87, 9.656], [3.584, 1.677, 6.53], [3.555, 1.669, 15.114], [7.146, 3.866, 6.116], [2.116, 0.32, 13.755], [3.034, 8.926, 10.461], [8.508, 10.236, 9.95], [1.732, 9.79, 10.864], [5.812, 2.971, 5.885], [9.202, 2.92, 17.684], [0.75, 6.68, 23.5], [7.753, 6.679, 23.493], [4.253, 0.061, 22.022], [6.002, 2.725, 23.123], [7.752, 0.062, 22.024], [6.002, 4.196, 21.73], [9.504, 6.724, 21.537], [9.501, 2.725, 23.129], [10.044, 8.04, 17.513], [7.648, 9.633, 18.188], [7.763, 5.556, 19.937], [0.973, 9.369, 18.35], [6.004, 6.723, 21.537], [9.503, 4.196, 21.739], [2.286, 6.577, 19.356], [7.978, 8.052, 19.476], [3.969, 2.924, 19.152], [9.564, 1.685, 19.346], [7.753, 5.31, 22.02], [7.748, 3.873, 23.55], [0.014, 5.064, 15.615], [0.753, 5.312, 22.025], [4.444, 4.519, 17.936], [0.859, 2.684, 19.061], [5.864, 8.495, 18.22], [1.692, 0.826, 15.805], [2.54, 1.551, 19.441], [7.608, 0.28, 19.907], [6.428, 0.611, 17.725], [2.499, 1.476, 21.54], [2.501, 9.449, 21.739], [7.749, 4.193, 18.35], [2.536, 8.071, 18.044], [0.669, 5.476, 19.932], [0.75, 0.063, 22.026], [6.004, 1.473, 21.54], [6.198, 6.966, 19.418], [2.498, 6.727, 21.542], [0.713, 7.987, 19.782], [4.252, 5.311, 22.021], [2.301, 0.426, 17.679], [4.254, 6.678, 23.495], [6.036, 3.179, 17.879], [9.501, 9.447, 21.734], [4.253, 3.87, 23.548], [6.203, 5.676, 17.904], [6.003, 9.445, 21.733], [5.945, 1.665, 19.379], [7.765, 2.794, 19.774], [2.326, 5.067, 17.905], [0.752, 1.43, 23.5], [0.38, 9.672, 16.086], [9.586, 6.796, 19.401], [2.502, 2.724, 23.126], [4.287, 0.447, 19.909], [7.751, 9.121, 23.55], [0.749, 9.122, 23.551], [0.895, 0.235, 19.934], [4.351, 4.702, 15.984], [0.431, 4.096, 17.287], [2.501, 7.975, 23.127], [4.253, 9.12, 23.549], [0.752, 3.873, 23.553], [9.383, 5.424, 17.955], [7.752, 1.43, 23.499], [0.953, 2.506, 16.115], [4.251, 1.428, 23.494], [2.502, 4.197, 21.736], [9.502, 1.476, 21.543], [6.003, 7.973, 23.123], [9.501, 7.974, 23.123], [5.133, 1.032, 16.237], [1.703, 6.312, 15.332], [2.842, 8.764, 14.022], [9.56, 0.043, 18.211], [4.446, 8.194, 16.621], [2.805, 4.248, 13.104], [4.269, 5.892, 19.678], [8.428, 9.169, 16.192], [7.089, 7.69, 15.373], [6.255, 5.932, 14.504], [9.748, 8.943, 16.493], [2.534, 2.903, 13.043], [8.482, 5.364, 15.005], [3.77, 7.005, 14.829]]}, "structure_after_r2SCAN": {"cell_angstrom": [10.5, 10.5, 29.0], "elements": "Si Si Si Si O Si O O O O O O O O Si O Si O O O O Si Si O Si O Si Si O Si O Si O O Si O O Si Si O Si O O O Si O Si O O O O O O O O Si O O O Si O O O O O O Si O O O Si O O O O Hf Hf Hf O O Hf O Hf O Hf O O Hf O O Hf Hf O O Hf Hf O O Hf Hf O O O O Hf O O Hf O Hf O O Hf O O O O O O O Hf O O O O Hf Hf O O O O O Hf Hf O O O O O O O O Hf Hf Ag Ag Ag O Ag B O O Ag O B O Ag O", "tags": "10110101010010101001100110010000001010010001110011011111001011010101111012222222211112211112212111111122111221212121221211121121221112221212222211111111111111", "positions_angstrom": [[5.518, 1.139, 11.297], [0.029, 0.477, 6.438], [3.276, 1.59, 13.527], [2.055, 2.142, 10.183], [0.359, 4.674, 5.799], [9.686, 2.816, 11.189], [9.82, 3.483, 7.821], [9.371, 1.37, 11.868], [0.684, 6.24, 8.009], [6.929, 0.586, 11.879], [0.181, 1.954, 5.787], [3.672, 9.9, 8.09], [9.902, 7.668, 10.228], [10.15, 7.222, 5.81], [4.648, 3.689, 9.759], [7.643, 7.976, 5.888], [10.258, 6.293, 9.366], [6.54, 6.491, 7.686], [8.519, 3.264, 5.518], [5.6, 2.594, 10.534], [0.97, 8.927, 12.016], [5.299, 6.483, 8.698], [2.772, 0.63, 7.489], [4.053, 4.828, 13.414], [8.416, 0.091, 11.527], [7.267, 3.893, 7.74], [9.726, 9.904, 8.959], [4.699, 5.721, 14.666], [4.418, 3.445, 8.189], [9.18, 8.419, 6.314], [9.658, 9.838, 5.639], [4.358, 3.107, 6.619], [4.987, 6.878, 5.607], [2.139, 1.494, 8.717], [0.344, 5.307, 12.107], [1.559, 10.446, 6.647], [5.058, 0.033, 10.206], [0.732, 6.16, 6.379], [6.57, 6.749, 6.098], [5.187, 7.984, 9.344], [3.713, 6.039, 6.27], [9.44, 8.628, 7.934], [3.912, 6.239, 7.874], [3.159, 3.332, 10.374], [4.27, 9.316, 9.494], [1.786, 5.175, 12.804], [8.556, 4.02, 8.695], [9.779, 0.637, 7.883], [4.552, 1.208, 12.598], [10.122, 6.703, 12.633], [2.232, 6.563, 5.877], [0.585, 2.712, 10.406], [5.269, 5.229, 9.805], [8.901, 9.184, 12.237], [8.53, 3.195, 10.094], [10.064, 8.108, 11.808], [7.074, 5.351, 5.447], [8.817, 5.601, 9.018], [9.853, 4.016, 12.288], [9.993, 3.36, 6.21], [0.581, 5.47, 10.499], [2.209, 0.822, 11.159], [3.708, 4.437, 5.922], [0.672, 9.87, 9.645], [3.584, 1.677, 6.53], [3.567, 1.818, 15.112], [7.146, 3.866, 6.116], [2.154, 0.401, 13.768], [3.018, 8.92, 10.452], [8.509, 10.241, 9.946], [1.725, 9.791, 10.863], [5.812, 2.971, 5.885], [9.203, 3.116, 17.677], [0.753, 6.912, 23.488], [7.756, 6.911, 23.481], [4.256, 0.293, 22.011], [6.005, 2.957, 23.111], [7.756, 0.294, 22.012], [6.006, 4.428, 21.718], [9.508, 6.956, 21.526], [9.505, 2.957, 23.118], [10.036, 8.249, 17.511], [7.656, 9.838, 18.182], [7.762, 5.78, 19.915], [0.97, 9.576, 18.352], [6.007, 6.955, 21.526], [9.506, 4.428, 21.727], [2.288, 6.784, 19.341], [7.979, 8.266, 19.459], [3.958, 3.139, 19.124], [9.562, 1.889, 19.336], [7.756, 5.542, 22.008], [7.752, 4.105, 23.538], [0.012, 5.231, 15.579], [0.756, 5.544, 22.014], [4.445, 4.733, 17.926], [0.863, 2.903, 19.038], [5.875, 8.7, 18.188], [1.675, 1.003, 15.812], [2.54, 1.768, 19.435], [7.624, 0.504, 19.888], [6.438, 0.822, 17.721], [2.502, 1.708, 21.529], [2.504, 9.681, 21.727], [7.753, 4.398, 18.343], [2.531, 8.274, 18.024], [0.672, 5.695, 19.912], [0.754, 0.295, 22.014], [6.007, 1.705, 21.528], [6.201, 7.177, 19.397], [2.502, 6.959, 21.53], [0.715, 8.204, 19.776], [4.256, 5.543, 22.01], [2.29, 0.634, 17.672], [4.257, 6.91, 23.484], [6.04, 3.391, 17.887], [9.505, 9.679, 21.722], [4.256, 4.102, 23.537], [6.205, 5.894, 17.875], [6.006, 9.677, 21.722], [5.946, 1.883, 19.372], [7.772, 3.016, 19.771], [2.328, 5.28, 17.883], [0.755, 1.662, 23.489], [0.36, 9.871, 16.058], [9.588, 7.011, 19.388], [2.505, 2.956, 23.114], [4.29, 0.671, 19.892], [7.754, 9.353, 23.539], [0.752, 9.354, 23.539], [0.891, 0.459, 19.92], [4.355, 4.832, 15.97], [0.426, 4.287, 17.285], [2.504, 8.207, 23.115], [4.256, 9.352, 23.538], [0.756, 4.105, 23.541], [9.401, 5.625, 17.945], [7.756, 1.662, 23.488], [0.946, 2.687, 16.098], [4.255, 1.66, 23.483], [2.506, 4.429, 21.725], [9.505, 1.708, 21.532], [6.006, 8.205, 23.111], [9.504, 8.206, 23.112], [5.106, 1.172, 16.269], [1.742, 6.436, 15.341], [2.946, 8.919, 14.111], [9.568, 0.255, 18.192], [4.407, 8.443, 16.6], [2.834, 4.317, 13.095], [4.274, 6.112, 19.656], [8.413, 9.345, 16.174], [7.06, 7.809, 15.432], [6.275, 6.04, 14.479], [9.734, 9.14, 16.482], [2.576, 2.968, 13.005], [8.463, 5.485, 15.003], [3.804, 7.118, 14.805]]}, "run_times": ["melt and quench of 2 cells with the learned potential PET-MAD, 64 runs (158 atoms): 3,214 to 6,331 s each on 4 vCPUs (AMD EPYC, Intel Xeon).", "r²SCAN relaxation, 126 runs (158 atoms): 135 to 856 s each on 16 vCPUs (AMD EPYC, Intel Xeon).", "HSE06 single point, 4 runs (158 atoms): 378 to 540 s each on 16 vCPUs (AMD EPYC)."]}